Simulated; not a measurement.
{"formula": "Ta2W", "space_group": "Cmcm", "property": "Bader charges", "method": {"name": "r²SCAN, with Bader's analysis of the density", "program": "our DFT code", "known_error": "In our tests on over 100 crystals, our DFT code's and VASP's mean charges of an element differed by 0.01 e in the median, and by about 0.3 e at most, in perchlorates, where our DFT code's match a calculation with all the electrons."}, "notes": ["Sites are numbered by element in the order of the structure's list, and are given only where an element's atoms differ by 0.05 e or more.", "A Bader charge is not an oxidation state: in a salt it's usually smaller, and in an alloy it also counts how the atoms share the space.", "Our own script averages the atoms' charges, and gives any maximum of the density on a bond between two like atoms of a non-metal or metalloid to those atoms.", "Electrons between the atoms, as in an electride, count as an atom's unless the density has a maximum there.", "The values leave out spin–orbit coupling."], "values": {"mean_charges_e": {"Ta": 0.41, "W": -0.82}, "charges_of_unlike_sites_e": {"Ta1": 0.57, "Ta2": 0.26}, "mean_basin_volumes_Å3": {"Ta": 16.1, "W": 19.5}}, "structure": {"cell": {"a": 3.252, "b": 13.705, "c": 4.637}, "sites": [["Ta", "4c", 0, 0.0803, 0.25], ["Ta", "4c", 0, 0.7555, 0.25], ["W", "4c", 0, 0.416, 0.25]], "relaxed_in": "r²SCAN", "starting_structure": "a calculated one from the Alexandria database"}, "ground_state": {"method": "r²SCAN", "program": "our DFT code", "energy_above_hull_meV_per_atom": 0, "magnetic_order": "none"}, "run_times": {"this_property": ["Our DFT code, r²SCAN single point with Bader charges (6 atoms, 900 k-points): 42 s on 4 vCPUs (AMD EPYC)."]}}